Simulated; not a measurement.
{"material": "Au₃In on AlGaN₂(0001)", "family": "contacts to nitride semiconductors", "design": {"semiconductor": "AlGaN2", "face": "(0001)", "contact": "Au3In"}, "name": "Au₃In on AlGaN₂(0001)", "semiconductor": "AlGaN2", "semiconductor_face": "(0001)", "contact": "Au3In", "contact_structure": "relaxed from COD 1510500", "contact_space_group": "Pmmn", "spin": "none, so any magnetic order is left out", "terminating_element": null, "segregated_element": null, "method": "Periodic cells of alternating semiconductor and contact, each with two interfaces and its own orientation of the contact, which takes the strain. The learned potential PET-MAD chose each cell's endings and arrangement. Our DFT code then relaxed all but the semiconductor's middle in r²SCAN (PAW, 480 eV). A barrier joins r²SCAN's Fermi level to the bulk's HSE06 band edges through the electrostatic potential in that middle, with spin–orbit coupling in the valence edge. It is the named face's, and the interface energy is the mean of that face's and the opposite one's. The interface energy is against the bulk semiconductor and the strained contact, whose strain energy is the learned potential's, at the chemical potentials given, which are in the middle of any range that is left free, and against the pure element for any added atoms. That with no reservoir has each cell at the potentials that favour it least, of those that the two crystals allow with the difference between the two mixed elements held as given. A relaxation has settled once its forces are under 0.12 eV/Å and the next step promises under 0.03 eV, or once they are under 0.35 eV/Å and two steps have gained under 0.03 eV.", "check_against_measurements": {"summary": "This method failed its comparison with measurements on such contacts. Against published electron barriers of 13 contacts on GaN and AlN, it was 1.16 eV off (root mean square), though studies of n-type and p-type layers differ by more than that among themselves. Within one study, the difference between two contacts was 1.00 eV off, which is worse than the 0.42 eV of predicting none. AlGaN₂, BN, most compounds and interface energies are unchecked. That comparison came before the search was made to favour stoichiometric faces, and a rerun of most of its cases was still worse than predicting none. The calculated gaps of GaN and AlN are 3.15 and 5.61 eV, against a measured 3.43 (Liu et al., MRS Proceedings) and 6.02 (Physical Review B 82, 075208, 2010). So these values are this method's, and aren't known to be a real contact's.", "properties": {}}, "notes": ["across this face the ordered alloy is a stack of pure planes, and each face is tried with only three of its four endings, so which parent compound's layer the contact meets, and a surplus of up to a plane, needn't be a preference", "on this polar face the barrier is rough, as the potential's slope in the semiconductor's middle is followed in a straight line to the face", "every interface is clean and at 0 K; the search lets the outer 3 to 4 Å of each crystal mix, which for a reactive metal can take up most or all of the contact, as that may be only 11 Å thick", "the search is short and can miss the lowest arrangement, and the barriers have no image lowering or band bending", "the k-mesh is shifted to leave out the zone's centre, so states at a band's very edge aren't sampled; a negative barrier means that the Fermi level lies in the band, and its size is rough", "VASP supplied the band edges' small steps from the k-mesh to the true extrema, and the spin–orbit shift", "the two mixed elements' chemical potentials differ as the energies of formation of AlN and GaN do, or as nearly as the contact allows", "in choosing the cells, any more or less N than a stoichiometric face has was priced at whichever end of the semiconductor's range of chemical potentials favours it least", "AlGaN₂ is an ordered crystal, which stands for the alloy with equal parts", "the search could add or remove outer atoms, so the element that meets the contact needn't be the one that usually ends this face"], "electron_barrier_eV": 1.72, "hole_barrier_eV": 2.47, "hse06_band_gap_eV": 4.18, "interface_energy_J_per_m2": 1.29, "interface_energy_with_no_reservoir_J_per_m2": 1.36, "values_are": "means over the cells", "cells_without_a_result": 0, "barrier_standard_error_eV": 0.35, "barrier_standard_error_is": "from these cells' scatter", "chemical_potentials_against_the_elements_eV": {"Al": -2.6, "Ga": -0.65, "N": -0.65, "Au": -0.1, "In": -0.29}, "cells": [{"contact_face": "(100)", "contact_strains_percent": [5.7, 4.3], "area_angstrom2": 34.3, "formula": "Al16Au17Ga20In7N36", "electron_barrier_eV": 2.07, "hole_barrier_eV": 2.12, "interface_energy_J_per_m2": 1.23, "rough_electron_barrier_at_the_opposite_face_eV": 2.84, "k_mesh": [6, 4, 1], "largest_force_eV_per_angstrom": 0.106, "relaxation_settled": true, "thickest_mixed_layer_angstrom": 0.0, "contact_atoms": 24, "contact_atoms_over_3.6_angstrom_from_the_semiconductors": 16, "structure_from_the_learned_potential": {"lattice_angstrom": [[0.0, 5.448, 0.0], [-6.291, 0.0, 0.0], [-3.062, -1.86, 37.042]], "species": ["Au", "Au", "Au", "In", "In", "Au", "Au", "Au", "N", "N", "N", "N", "Ga", "Ga", "Ga", "Ga", "N", "N", "N", "N", "Al", "Al", "Al", "Al", "N", "N", "N", "N", "Ga", "Ga", "Ga", "Ga", "N", "N", "N", "N", "Al", "Al", "Al", "Al", "N", "N", "N", "N", "Ga", "Ga", "Ga", "Ga", "N", "N", "N", "N", "Al", "Al", "Al", "Al", "N", "N", "N", "N", "Ga", "Ga", "Ga", "Ga", "N", "N", "N", "N", "Al", "Al", "Al", "Al", "N", "N", "N", "N", "Ga", "Ga", "Ga", "Ga", "In", "Au", "Au", "In", "Au", "Au", "Au", "In", "In", "Au", "Au", "Au", "In", "Au", "Au", "Au"], "cartesian_positions_angstrom": [[-1.57, 0.819, -14.858], [-6.252, 3.647, -14.84], [-3.184, 3.645, -14.832], [-4.726, 0.912, -14.789], [-1.574, 2.693, -12.658], [-3.114, -0.006, -12.633], [-4.723, 2.765, -12.628], [-0.034, -0.007, -12.63], [-1.574, 2.722, -10.51], [-4.718, 2.722, -10.471], [-0.003, 5.446, -10.471], [-3.142, 5.447, -10.472], [-4.718, 4.541, -9.864], [-3.15, 1.812, -9.856], [-6.287, 1.812, -9.856], [-1.573, 4.54, -9.854], [-3.143, 1.816, -7.891], [-1.573, 4.534, -7.89], [-0.003, 1.816, -7.892], [-4.718, 4.54, -7.889], [0.0, 5.446, -7.322], [-4.718, 2.725, -7.323], [-3.146, 5.446, -7.322], [-1.573, 2.722, -7.317], [-3.146, 5.448, -5.425], [-4.719, 2.724, -5.425], [-0.002, 0.0, -5.425], [-1.574, 2.724, -5.422], [-4.719, 4.54, -4.762], [-6.291, 1.816, -4.761], [-1.574, 4.54, -4.76], [-3.147, 1.816, -4.761], [-4.718, 4.54, -2.798], [-6.291, 1.816, -2.798], [-1.573, 4.54, -2.798], [-3.145, 1.816, -2.798], [-3.145, 5.448, -2.226], [-4.718, 2.724, -2.226], [0.0, 0.0, -2.226], [-1.573, 2.724, -2.226], [-3.145, 5.448, -0.334], [-4.718, 2.724, -0.334], [0.0, 0.0, -0.334], [-1.573, 2.724, -0.334], [-4.718, 4.54, 0.334], [-6.291, 1.816, 0.334], [-1.573, 4.54, 0.334], [-3.145, 1.816, 0.334], [-4.718, 4.54, 2.3], [-6.291, 1.816, 2.3], [-1.573, 4.54, 2.3], [-3.145, 1.816, 2.3], [-3.145, 5.448, 2.872], [-4.718, 2.724, 2.872], [0.0, 0.0, 2.872], [-1.573, 2.724, 2.872], [-3.146, 5.448, 4.769], [-4.72, 2.725, 4.771], [-0.002, 0.001, 4.774], [-1.572, 2.724, 4.773], [-4.718, 4.541, 5.425], [-6.29, 1.818, 5.43], [-1.575, 4.542, 5.428], [-3.147, 1.816, 5.424], [-3.145, 1.814, 7.391], [-4.716, 4.54, 7.392], [-1.577, 4.543, 7.403], [-6.289, 1.818, 7.409], [-6.286, 5.441, 7.951], [-1.582, 2.724, 7.952], [-4.706, 2.73, 7.961], [-3.153, 0.006, 7.967], [-6.287, 5.436, 9.857], [-1.587, 2.722, 9.858], [-4.696, 2.735, 9.864], [-3.161, 0.01, 9.872], [-6.288, 1.818, 10.442], [-1.578, 4.542, 10.499], [-4.72, 4.544, 10.6], [-3.145, 1.814, 10.606], [-6.041, 1.902, 13.09], [-4.757, 4.531, 13.131], [-3.072, 1.849, 13.144], [-1.82, 4.613, 13.198], [-1.322, 0.97, 15.368], [-0.009, 3.618, 15.406], [-3.166, 3.518, 15.499], [-4.512, 0.759, 15.541], [-1.517, 4.53, 17.659], [-6.185, 1.799, 17.714], [-2.987, 1.746, 17.726], [-4.691, 4.427, 17.754], [-4.638, 0.866, 19.974], [-3.042, 3.572, 19.945], [-6.259, 3.578, 19.966], [-1.476, 0.83, 19.963]]}, "structure_relaxed_in_r2scan": {"lattice_angstrom": [[0.0, 5.448, 0.0], [-6.291, 0.0, 0.0], [-3.055, -1.823, 37.095]], "species": ["Au", "Au", "Au", "In", "In", "Au", "Au", "Au", "N", "N", "N", "N", "Ga", "Ga", "Ga", "Ga", "N", "N", "N", "N", "Al", "Al", "Al", "Al", "N", "N", "N", "N", "Ga", "Ga", "Ga", "Ga", "N", "N", "N", "N", "Al", "Al", "Al", "Al", "N", "N", "N", "N", "Ga", "Ga", "Ga", "Ga", "N", "N", "N", "N", "Al", "Al", "Al", "Al", "N", "N", "N", "N", "Ga", "Ga", "Ga", "Ga", "N", "N", "N", "N", "Al", "Al", "Al", "Al", "N", "N", "N", "N", "Ga", "Ga", "Ga", "Ga", "In", "Au", "Au", "In", "Au", "Au", "Au", "In", "In", "Au", "Au", "Au", "In", "Au", "Au", "Au"], "cartesian_positions_angstrom": [[-1.582, 0.81, -14.88], [-6.3, 3.637, -14.813], [-3.161, 3.657, -14.824], [-4.728, 0.903, -14.824], [-1.594, 2.674, -12.63], [-3.124, 0.007, -12.629], [-4.722, 2.741, -12.64], [0.029, 0.021, -12.631], [-1.573, 2.723, -10.489], [-4.717, 2.723, -10.463], [-0.005, 5.449, -10.461], [-3.142, 5.451, -10.459], [-4.718, 4.541, -9.873], [-3.154, 1.813, -9.853], [-6.283, 1.813, -9.856], [-1.573, 4.546, -9.858], [-3.144, 1.817, -7.881], [-1.573, 4.536, -7.882], [-0.002, 1.817, -7.882], [-4.719, 4.541, -7.885], [0.0, 5.447, -7.322], [-4.719, 2.728, -7.322], [-3.147, 5.446, -7.322], [-1.573, 2.724, -7.316], [-3.145, 5.449, -5.42], [-4.718, 2.725, -5.42], [-0.001, 0.001, -5.42], [-1.573, 2.725, -5.417], [-4.718, 4.541, -4.766], [-6.291, 1.816, -4.765], [-1.573, 4.541, -4.765], [-3.146, 1.816, -4.765], [-4.718, 4.54, -2.798], [-6.291, 1.816, -2.798], [-1.573, 4.54, -2.798], [-3.145, 1.816, -2.798], [-3.145, 5.448, -2.226], [-4.718, 2.724, -2.226], [0.0, 0.0, -2.226], [-1.573, 2.724, -2.226], [-3.145, 5.448, -0.334], [-4.718, 2.724, -0.334], [0.0, 0.0, -0.334], [-1.573, 2.724, -0.334], [-4.718, 4.54, 0.334], [-6.291, 1.816, 0.334], [-1.573, 4.54, 0.334], [-3.145, 1.816, 0.334], [-4.718, 4.54, 2.3], [-6.291, 1.816, 2.3], [-1.573, 4.54, 2.3], [-3.145, 1.816, 2.3], [-3.145, 5.448, 2.872], [-4.718, 2.724, 2.872], [0.0, 0.0, 2.872], [-1.573, 2.724, 2.872], [-3.147, 5.447, 4.765], [-4.719, 2.724, 4.766], [-0.001, -0.001, 4.768], [-1.573, 2.723, 4.768], [-4.718, 4.539, 5.426], [-6.29, 1.815, 5.428], [-1.576, 4.54, 5.427], [-3.147, 1.814, 5.424], [-3.147, 1.808, 7.384], [-4.72, 4.535, 7.387], [-1.579, 4.536, 7.39], [-6.289, 1.812, 7.392], [-6.293, 5.44, 7.957], [-1.579, 2.718, 7.954], [-4.712, 2.722, 7.964], [-3.153, -0.002, 7.97], [-6.297, 5.436, 9.853], [-1.582, 2.715, 9.846], [-4.702, 2.723, 9.856], [-3.162, -0.003, 9.866], [-6.292, 1.814, 10.485], [-1.582, 4.529, 10.521], [-4.729, 4.533, 10.574], [-3.142, 1.808, 10.579], [-5.986, 1.953, 13.11], [-4.763, 4.577, 13.112], [-3.072, 1.824, 13.119], [-1.84, 4.58, 13.192], [-1.234, 0.987, 15.326], [-0.131, 3.676, 15.394], [-3.174, 3.491, 15.512], [-4.425, 0.72, 15.574], [-1.55, 4.581, 17.698], [-6.114, 1.774, 17.732], [-2.96, 1.769, 17.784], [-4.767, 4.435, 17.789], [-4.618, 0.889, 20.006], [-3.037, 3.606, 19.997], [-6.329, 3.56, 20.0], [-1.438, 0.834, 20.043]]}}, {"contact_face": "(010)", "contact_strains_percent": [5.7, -0.2], "area_angstrom2": 51.4, "formula": "Al24Au29Ga30In11N54", "electron_barrier_eV": 1.37, "hole_barrier_eV": 2.82, "interface_energy_J_per_m2": 1.34, "rough_electron_barrier_at_the_opposite_face_eV": 2.91, "k_mesh": [6, 4, 1], "largest_force_eV_per_angstrom": 0.08, "relaxation_settled": true, "thickest_mixed_layer_angstrom": 0.0, "contact_atoms": 40, "contact_atoms_over_3.6_angstrom_from_the_semiconductors": 28, "structure_from_the_learned_potential": {"lattice_angstrom": [[0.0, 5.448, 0.0], [-9.436, 0.0, 0.0], [-2.49, 0.461, 38.579]], "species": ["In", "Au", "Au", "In", "Au", "Au", "Au", "Au", "Au", "In", "In", "In", "N", "N", "N", "N", "N", "N", "Ga", "Ga", "Ga", "Ga", "Ga", "Ga", "N", "N", "N", "N", "N", "N", "Al", "Al", "Al", "Al", "Al", "Al", "N", "N", "N", "N", "N", "N", "Ga", "Ga", "Ga", "Ga", "Ga", "Ga", "N", "N", "N", "N", "N", "N", "Al", "Al", "Al", "Al", "Al", "Al", "N", "N", "N", "N", "N", "N", "Ga", "Ga", "Ga", "Ga", "Ga", "Ga", "N", "N", "N", "N", "N", "N", "Al", "Al", "Al", "Al", "Al", "Al", "N", "N", "N", "N", "N", "N", "Ga", "Ga", "Ga", "Ga", "Ga", "Ga", "N", "N", "N", "N", "N", "N", "Al", "Al", "Al", "Al", "Al", "Al", "N", "N", "N", "N", "N", "N", "Ga", "Ga", "Ga", "Ga", "Ga", "Ga", "Au", "Au", "Au", "Au", "Au", "In", "In", "Au", "Au", "Au", "Au", "Au", "In", "In", "Au", "Au", "Au", "Au", "Au", "Au", "In", "In", "Au", "Au", "Au", "Au", "Au", "Au"], "cartesian_positions_angstrom": [[-0.024, 2.946, -15.768], [-2.15, 4.908, -15.45], [-7.319, 4.918, -15.426], [-4.706, 2.322, -15.455], [-4.726, 4.978, -14.348], [-7.412, 2.581, -13.931], [-2.041, 2.595, -13.901], [-0.011, 0.52, -13.546], [-4.726, 2.568, -12.753], [-2.72, 0.225, -12.626], [-6.719, 0.24, -12.62], [-9.43, 3.505, -12.092], [-4.719, 2.725, -10.564], [-3.099, 0.011, -10.523], [-6.341, 0.012, -10.519], [-1.485, 2.747, -10.497], [-7.952, 2.746, -10.492], [-0.001, 5.351, -10.452], [-4.719, 4.559, -9.959], [-3.109, 1.864, -9.926], [-6.328, 1.865, -9.922], [-0.001, 1.715, -9.804], [-1.572, 4.524, -9.762], [-7.865, 4.524, -9.76], [-4.718, 4.552, -7.959], [-3.142, 1.824, -7.935], [-6.294, 1.824, -7.933], [-0.0, 1.789, -7.846], [-1.585, 4.536, -7.83], [-7.852, 4.536, -7.829], [-4.718, 2.735, -7.365], [-3.161, 0.013, -7.333], [-6.275, 0.012, -7.332], [-1.577, 2.709, -7.308], [-7.86, 2.709, -7.307], [-0.0, 5.435, -7.275], [-6.282, 5.454, -5.434], [-7.861, 2.718, -5.415], [-3.156, 5.454, -5.435], [-4.719, 2.73, -5.455], [-0.001, -0.007, -5.394], [-1.578, 2.718, -5.416], [-7.855, 4.539, -4.761], [-9.437, 1.815, -4.754], [-4.719, 4.54, -4.766], [-6.284, 1.819, -4.764], [-1.583, 4.539, -4.761], [-3.154, 1.818, -4.764], [-7.864, 4.54, -2.798], [-9.436, 1.816, -2.798], [-4.718, 4.54, -2.798], [-6.291, 1.816, -2.798], [-1.573, 4.54, -2.798], [-3.145, 1.816, -2.798], [-6.291, 5.448, -2.226], [-7.864, 2.724, -2.226], [-3.145, 5.448, -2.226], [-4.718, 2.724, -2.226], [0.0, 0.0, -2.226], [-1.573, 2.724, -2.226], [-6.291, 5.448, -0.334], [-7.864, 2.724, -0.334], [-3.145, 5.448, -0.334], [-4.718, 2.724, -0.334], [0.0, 0.0, -0.334], [-1.573, 2.724, -0.334], [-7.864, 4.54, 0.334], [-9.436, 1.816, 0.334], [-4.718, 4.54, 0.334], [-6.291, 1.816, 0.334], [-1.573, 4.54, 0.334], [-3.145, 1.816, 0.334], [-7.864, 4.54, 2.3], [-9.436, 1.816, 2.3], [-4.718, 4.54, 2.3], [-6.291, 1.816, 2.3], [-1.573, 4.54, 2.3], [-3.145, 1.816, 2.3], [-6.291, 5.448, 2.872], [-7.864, 2.724, 2.872], [-3.145, 5.448, 2.872], [-4.718, 2.724, 2.872], [0.0, 0.0, 2.872], [-1.573, 2.724, 2.872], [-6.294, 5.446, 4.775], [-7.875, 2.724, 4.774], [-3.142, 5.447, 4.78], [-4.718, 2.725, 4.773], [-0.002, 0.006, 4.775], [-1.567, 2.725, 4.772], [-7.873, 4.538, 5.42], [-9.441, 1.815, 5.445], [-4.718, 4.542, 5.411], [-6.299, 1.822, 5.405], [-1.563, 4.535, 5.427], [-3.136, 1.823, 5.412], [-6.301, 1.823, 7.375], [-3.132, 1.824, 7.386], [-7.873, 4.539, 7.396], [-1.557, 4.532, 7.409], [-0.008, 1.812, 7.438], [-4.717, 4.541, 7.414], [-6.314, 0.016, 7.901], [-3.118, 0.013, 7.901], [-4.718, 2.697, 7.907], [-7.865, 2.728, 7.964], [0.004, 5.441, 7.99], [-1.578, 2.729, 8.002], [-3.132, 0.014, 9.803], [-6.297, 0.025, 9.812], [-4.721, 2.702, 9.824], [-7.856, 2.731, 9.869], [-9.42, 5.431, 9.916], [-1.605, 2.739, 9.941], [-4.716, 4.539, 10.164], [-9.435, 1.822, 10.56], [-7.825, 4.543, 10.57], [-1.588, 4.572, 10.6], [-6.29, 1.818, 10.587], [-3.162, 1.787, 10.619], [-4.523, 1.771, 12.808], [-7.122, 0.532, 12.884], [-2.19, 0.168, 12.881], [-6.924, 3.282, 12.883], [-0.054, 2.0, 13.057], [-9.316, 4.636, 14.128], [-4.798, 4.721, 14.166], [-2.441, 3.07, 14.118], [-4.974, 2.25, 15.652], [-2.514, 0.62, 15.703], [-7.252, 0.567, 15.746], [-0.118, 2.272, 15.854], [-2.551, 3.317, 17.043], [-7.219, 3.273, 17.121], [-0.159, 5.025, 17.088], [-4.891, 5.04, 17.068], [-0.104, 2.235, 18.694], [-4.889, 2.26, 18.577], [-2.508, 0.508, 18.564], [-7.216, 0.514, 18.63], [-0.171, 4.95, 20.13], [-4.839, 4.963, 20.11], [-2.514, 3.209, 19.932], [-7.208, 3.268, 20.152], [-2.497, 0.63, 21.45], [-7.225, 0.432, 21.452], [-0.12, 2.3, 21.589], [-4.877, 2.28, 21.537]]}, "structure_relaxed_in_r2scan": {"lattice_angstrom": [[0.0, 5.448, 0.0], [-9.436, 0.0, 0.0], [-2.468, 0.406, 38.465]], "species": ["In", "Au", "Au", "In", "Au", "Au", "Au", "Au", "Au", "In", "In", "In", "N", "N", "N", "N", "N", "N", "Ga", "Ga", "Ga", "Ga", "Ga", "Ga", "N", "N", "N", "N", "N", "N", "Al", "Al", "Al", "Al", "Al", "Al", "N", "N", "N", "N", "N", "N", "Ga", "Ga", "Ga", "Ga", "Ga", "Ga", "N", "N", "N", "N", "N", "N", "Al", "Al", "Al", "Al", "Al", "Al", "N", "N", "N", "N", "N", "N", "Ga", "Ga", "Ga", "Ga", "Ga", "Ga", "N", "N", "N", "N", "N", "N", "Al", "Al", "Al", "Al", "Al", "Al", "N", "N", "N", "N", "N", "N", "Ga", "Ga", "Ga", "Ga", "Ga", "Ga", "N", "N", "N", "N", "N", "N", "Al", "Al", "Al", "Al", "Al", "Al", "N", "N", "N", "N", "N", "N", "Ga", "Ga", "Ga", "Ga", "Ga", "Ga", "Au", "Au", "Au", "Au", "Au", "In", "In", "Au", "Au", "Au", "Au", "Au", "In", "In", "Au", "Au", "Au", "Au", "Au", "Au", "In", "In", "Au", "Au", "Au", "Au", "Au", "Au"], "cartesian_positions_angstrom": [[-0.051, 2.93, -15.729], [-2.188, 4.809, -15.513], [-7.313, 4.846, -15.49], [-4.721, 2.271, -15.41], [-4.736, 4.93, -14.352], [-7.402, 2.539, -13.94], [-2.067, 2.576, -13.848], [-0.007, 0.515, -13.448], [-4.745, 2.539, -12.729], [-2.716, 0.162, -12.652], [-6.725, 0.192, -12.637], [-9.414, 3.466, -12.084], [-4.718, 2.729, -10.543], [-3.096, 0.01, -10.538], [-6.339, 0.012, -10.529], [-1.478, 2.754, -10.475], [-7.952, 2.754, -10.466], [0.004, 5.37, -10.405], [-4.716, 4.564, -9.971], [-3.105, 1.862, -9.944], [-6.326, 1.864, -9.933], [0.001, 1.722, -9.783], [-1.574, 4.534, -9.764], [-7.858, 4.535, -9.756], [-4.717, 4.558, -7.956], [-3.139, 1.826, -7.934], [-6.295, 1.826, -7.928], [0.001, 1.799, -7.821], [-1.586, 4.541, -7.82], [-7.848, 4.541, -7.814], [-4.716, 2.739, -7.376], [-3.161, 0.017, -7.335], [-6.272, 0.016, -7.331], [-1.579, 2.716, -7.307], [-7.856, 2.715, -7.304], [0.0, 5.439, -7.277], [-6.28, 5.457, -5.425], [-7.857, 2.72, -5.406], [-3.155, 5.457, -5.428], [-4.717, 2.734, -5.454], [0.0, -0.006, -5.387], [-1.578, 2.721, -5.408], [-7.853, 4.541, -4.768], [-9.436, 1.817, -4.762], [-4.717, 4.541, -4.772], [-6.28, 1.821, -4.77], [-1.582, 4.541, -4.768], [-3.155, 1.821, -4.77], [-7.864, 4.54, -2.798], [-9.436, 1.816, -2.798], [-4.718, 4.54, -2.798], [-6.291, 1.816, -2.798], [-1.573, 4.54, -2.798], [-3.145, 1.816, -2.798], [-6.291, 5.448, -2.226], [-7.864, 2.724, -2.226], [-3.145, 5.448, -2.226], [-4.718, 2.724, -2.226], [0.0, 0.0, -2.226], [-1.573, 2.724, -2.226], [-6.291, 5.448, -0.334], [-7.864, 2.724, -0.334], [-3.145, 5.448, -0.334], [-4.718, 2.724, -0.334], [0.0, 0.0, -0.334], [-1.573, 2.724, -0.334], [-7.864, 4.54, 0.334], [-9.436, 1.816, 0.334], [-4.718, 4.54, 0.334], [-6.291, 1.816, 0.334], [-1.573, 4.54, 0.334], [-3.145, 1.816, 0.334], [-7.864, 4.54, 2.3], [-9.436, 1.816, 2.3], [-4.718, 4.54, 2.3], [-6.291, 1.816, 2.3], [-1.573, 4.54, 2.3], [-3.145, 1.816, 2.3], [-6.291, 5.448, 2.872], [-7.864, 2.724, 2.872], [-3.145, 5.448, 2.872], [-4.718, 2.724, 2.872], [0.0, 0.0, 2.872], [-1.573, 2.724, 2.872], [-6.29, 5.448, 4.77], [-7.871, 2.725, 4.771], [-3.136, 5.448, 4.776], [-4.713, 2.726, 4.769], [0.001, 0.007, 4.772], [-1.563, 2.726, 4.77], [-7.869, 4.541, 5.425], [-9.439, 1.815, 5.452], [-4.714, 4.543, 5.418], [-6.295, 1.823, 5.411], [-1.559, 4.536, 5.436], [-3.132, 1.823, 5.42], [-6.294, 1.827, 7.368], [-3.128, 1.827, 7.384], [-7.866, 4.544, 7.386], [-1.551, 4.535, 7.404], [-0.004, 1.816, 7.431], [-4.71, 4.545, 7.394], [-6.305, 0.019, 7.916], [-3.114, 0.014, 7.922], [-4.713, 2.706, 7.929], [-7.858, 2.734, 7.978], [0.012, 5.444, 8.008], [-1.573, 2.733, 8.025], [-3.123, 0.016, 9.811], [-6.284, 0.032, 9.81], [-4.714, 2.715, 9.831], [-7.848, 2.738, 9.865], [-9.407, 5.434, 9.919], [-1.598, 2.741, 9.952], [-4.708, 4.55, 10.222], [-9.418, 1.824, 10.595], [-7.808, 4.55, 10.604], [-1.573, 4.578, 10.624], [-6.283, 1.825, 10.614], [-3.159, 1.788, 10.651], [-4.543, 1.756, 12.816], [-7.139, 0.551, 12.872], [-2.197, 0.162, 12.89], [-6.938, 3.303, 12.871], [-0.072, 2.02, 13.073], [-9.336, 4.655, 14.134], [-4.778, 4.681, 14.078], [-2.454, 3.052, 14.138], [-5.037, 2.29, 15.657], [-2.581, 0.629, 15.712], [-7.301, 0.594, 15.704], [-0.167, 2.305, 15.863], [-2.596, 3.344, 17.0], [-7.272, 3.253, 17.14], [-0.195, 5.051, 17.032], [-4.967, 5.029, 16.96], [-0.106, 2.218, 18.675], [-4.943, 2.201, 18.526], [-2.542, 0.424, 18.543], [-7.251, 0.454, 18.579], [-0.182, 4.902, 20.052], [-4.854, 4.927, 20.023], [-2.551, 3.122, 19.812], [-7.197, 3.249, 20.126], [-2.495, 0.596, 21.4], [-7.235, 0.432, 21.369], [-0.136, 2.278, 21.533], [-4.866, 2.221, 21.471]]}}], "notes_on_the_results": {"notes": ["the search could add or remove atoms at the chemical potentials given, as if from a reservoir, and the interface energy includes what that gained; had the two crystals been their only source, with pure elements left over or the alloy's proportions shifted, the same cells would give 1.36 J/m², or less if those elements reacted in turn"]}, "run_times": ["structure search with the learned potential PET-MAD, 2 runs (96 to 148 atoms): 455 to 699 s each on 16 vCPUs (AMD EPYC).", "r²SCAN relaxation in our DFT code, 2 runs (96 to 148 atoms): 63 to 320 s each on 16 vCPUs (AMD EPYC).", "r²SCAN single point in our DFT code (96 atoms): 212 s on 16 vCPUs (AMD EPYC).", "r²SCAN single point in our DFT code (148 atoms): 255 s on 16 vCPUs (AMD EPYC)."]}